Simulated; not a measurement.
{"formula": "CH8BeF4LiNO", "space_group": "P2_1/c", "property": "electric field gradients and quadrupole couplings", "method": {"name": "r²SCAN+rVV10", "program": "dft", "known_error": "In our tests on 74 crystals, 83 quadrupole couplings of various elements lay typically 10% from the measured ones, and within 25% four times in five, though small ones can be far off."}, "notes": ["The gradients are for atoms at rest. Vzz is the tensor's principal value of largest size. A coupling is the size of eQVzz/h, for the isotope's tabulated quadrupole moment Q (Stone, IAEA, INDC(NDS)-0833, 2021). A site's number counts its element's sites in the structure's order.", "Our tests had no ²H, and no ¹⁴N in a molecule. Where water or a CH₃, NH₃ or NH₄ group turns, a measured coupling is an average, and can be far smaller.", "The remaining notes are on the crystal's structure and ground state.", "The gap in r²SCAN+rVV10 is typically 20 to 30% too narrow, by our tests."], "caution": "Some of these results are doubtful; see the notes after them.", "structure": {"cell": {"a": 12.166, "b": 4.717, "c": 9.889, "beta": 98.98}, "sites": [["Li", "4e", 0.0058, 0.1737, 0.3502], ["Be", "4e", 0.1295, 0.1724, 0.1172], ["C", "4e", 0.3412, 0.7347, 0.485], ["O", "4e", 0.4573, 0.2286, 0.2824], ["N", "4e", 0.235, 0.7338, 0.3879], ["H", "4e", 0.17, 0.7321, 0.4428], ["H", "4e", 0.2281, 0.5867, 0.8285], ["H", "4e", 0.2284, 0.5582, 0.325], ["H", "4e", 0.3403, 0.5856, 0.0536], ["H", "4e", 0.3476, 0.538, 0.543], ["H", "4e", 0.3771, 0.2399, 0.2544], ["H", "4e", 0.4109, 0.7531, 0.4289], ["H", "4e", 0.4872, 0.086, 0.7599], ["F", "4e", 0.026, 0.2086, 0.6755], ["F", "4e", 0.1199, 0.655, 0.6122], ["F", "4e", 0.1325, 0.2149, 0.4734], ["F", "4e", 0.2353, 0.2517, 0.7209]], "relaxed_in": "r²SCAN+rVV10", "starting_structure": "a measured one from the Crystallography Open Database"}, "values": {"sites": {"Li": {"Vzz_1e21_V_per_m2": -0.066, "asymmetry": 0.51, "isotope": "7Li", "quadrupole_coupling_size_MHz": 0.064, "highest_NQR_line_MHz": 0.034}, "Be": {"Vzz_1e21_V_per_m2": -0.119, "asymmetry": 0.75, "isotope": "9Be", "quadrupole_coupling_size_MHz": 0.153, "highest_NQR_line_MHz": 0.083}, "C": {"Vzz_1e21_V_per_m2": 3.96, "asymmetry": 0.02}, "O": {"Vzz_1e21_V_per_m2": -13.2, "asymmetry": 0.81, "isotope": "17O", "quadrupole_coupling_size_MHz": 8.15, "highest_NQR_line_MHz": 2.22}, "N": {"Vzz_1e21_V_per_m2": 2.1, "asymmetry": 0.18, "Vzz_axis": "towards a neighbouring C", "isotope": "14N", "quadrupole_coupling_size_MHz": 1.04, "highest_NQR_line_MHz": 0.824}, "H1": {"Vzz_1e21_V_per_m2": 2.91, "asymmetry": 0.03, "isotope": "2H", "quadrupole_coupling_size_MHz": 0.201, "highest_NQR_line_MHz": 0.152}, "H2": {"Vzz_1e21_V_per_m2": 2.93, "asymmetry": 0.05, "isotope": "2H", "quadrupole_coupling_size_MHz": 0.203, "highest_NQR_line_MHz": 0.154}, "H3": {"Vzz_1e21_V_per_m2": 2.72, "asymmetry": 0.04, "isotope": "2H", "quadrupole_coupling_size_MHz": 0.188, "highest_NQR_line_MHz": 0.143}, "H4": {"Vzz_1e21_V_per_m2": 2.79, "asymmetry": 0.07, "isotope": "2H", "quadrupole_coupling_size_MHz": 0.193, "highest_NQR_line_MHz": 0.148}, "H5": {"Vzz_1e21_V_per_m2": 2.79, "asymmetry": 0.08, "isotope": "2H", "quadrupole_coupling_size_MHz": 0.193, "highest_NQR_line_MHz": 0.148}, "H6": {"Vzz_1e21_V_per_m2": 3.7, "asymmetry": 0.12, "isotope": "2H", "quadrupole_coupling_size_MHz": 0.256, "highest_NQR_line_MHz": 0.2}, "H7": {"Vzz_1e21_V_per_m2": 2.77, "asymmetry": 0.08, "isotope": "2H", "quadrupole_coupling_size_MHz": 0.192, "highest_NQR_line_MHz": 0.148}, "H8": {"Vzz_1e21_V_per_m2": 3.14, "asymmetry": 0.15, "isotope": "2H", "quadrupole_coupling_size_MHz": 0.217, "highest_NQR_line_MHz": 0.171}, "F1": {"Vzz_1e21_V_per_m2": 5.12, "asymmetry": 0.39}, "F2": {"Vzz_1e21_V_per_m2": 4.72, "asymmetry": 0.37}, "F3": {"Vzz_1e21_V_per_m2": 5.41, "asymmetry": 0.31}, "F4": {"Vzz_1e21_V_per_m2": 5.47, "asymmetry": 0.23}}}, "ground_state": {"method": "r²SCAN+rVV10", "program": "dft", "energy_above_hull_meV_per_atom": 34, "magnetic_order": "none"}, "notes_on_the_results": {"notes": ["By Löwdin's projections, N's p orbital along the axis of Vzz holds 1.27 electrons, and the two across it 1.40 each on average. These counts move charge from anions to cations, so they compare only between sites with like neighbours, and to about 0.03 electron. In our tests an imbalance of under 0.2 electron followed the gradient poorly.", "Where the asymmetry is near 1, Vzz's sign and axis say little.", "The remaining notes are on the crystal's structure and ground state.", "Its volume ends 6% smaller than in the measured structure from which it began. The calculation leaves out thermal and zero-point expansion."]}, "run_times": {"this_property": ["r²SCAN+rVV10 single point with electric field gradients (68 atoms, 72 k-points): 23 s on 16 vCPUs (AMD EPYC).", "r²SCAN+rVV10 single point (68 atoms, 72 k-points): 30 s on 16 vCPUs (AMD EPYC).", "Together these used 14 vCPU-minutes."]}}